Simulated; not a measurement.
{"formula": "Ni5AlSb", "space_group": "P4/mmm", "property": "plasma frequency and Fermi velocity", "method": {"name": "r²SCAN", "program": "The DFT code and BoltzTraP2 26.3.1", "known_error": "In our tests on 28 metals, its plasma frequencies missed the measured ones by 13% in the median and were mostly too high, most of all in the magnets Fe and FeSn, at 1.7 and 2.6 times the measured."}, "notes": ["BoltzTraP2 interpolated the bands from 3598 irreducible k-points. The sums over the Fermi surface are at 300 K, without spin–orbit coupling. The plasma frequency is Drude's, unscreened. All electrons are taken to have one mean free path λ, which isn't calculated. Correlations that make electrons heavier are left out."], "values": {"plasma_frequency_eV": 2.82, "rms_fermi_velocity_1e5_m_per_s": 3.42, "resistivity_times_mean_free_path_1e-16_ohm_m2": 24.6, "lowest_plasma_frequency_eV": 2.64, "highest_plasma_frequency_eV": 3.16, "resistivity_times_mean_free_path_along_best_axis_1e-16_ohm_m2": 22.4, "resistivity_times_mean_free_path_along_worst_axis_1e-16_ohm_m2": 26.0}, "structure": {"cell": {"a": 3.605, "c": 6.935}, "sites": [["Ni", "1a", 0, 0, 0], ["Ni", "4i", 0, 0.5, 0.2431], ["Al", "1c", 0.5, 0.5, 0], ["Sb", "1b", 0, 0, 0.5]], "relaxed_in": "r²SCAN", "starting_structure": "a calculated one from the Open Quantum Materials Database"}, "ground_state": {"method": "r²SCAN", "program": "dft", "energy_above_hull_meV_per_atom": 49, "magnetic_order": "none"}, "notes_on_the_results": {"notes": ["The plasma frequency is 2.64 eV in the ab plane and 3.16 along c, with a root mean square of 2.82. On their own k-mesh, these sums have 0.34 states per eV and atom at the Fermi level.", "The resistivity times λ is 26.0 × 10⁻¹⁶ Ω m² in the ab plane and 22.4 along c, with a harmonic mean of 24.6."]}, "run_times": {"this_property": ["r²SCAN single point with band energies, 6 runs (7 atoms, 486 k-points): from 10 s (bands at 90 k-points) to 25 s (bands at 320 k-points) on 4 vCPUs (AMD EPYC), summing to 1.9 min.", "r²SCAN single point with band energies, 5 runs (7 atoms, 486 k-points): from 10 s (bands at 500 k-points) to 16 s (bands at 1,199 k-points) on 16 vCPUs, summing to 66 s.", "BoltzTraP2, band interpolation and Boltzmann transport, 4 runs (7 atoms): from 5 s (7 bands, 90 irreducible k-points) to 20 s (8 bands, 1,330 irreducible k-points) on 4 vCPUs (AMD EPYC), summing to 38 s.", "BoltzTraP2, band interpolation and Boltzmann transport (7 atoms, 8 bands, 3,598 irreducible k-points): 59 s on 32 vCPUs (AMD EPYC).", "Together these used 59 vCPU-minutes."]}}